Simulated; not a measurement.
{"formula": "ZnAs", "space_group": "Pbca", "property": "relaxed structure and ground state", "method": {"name": "BLYP", "program": "dft", "in_general": "The crystal is relaxed with density functional theory in a plane-wave PAW code, using BLYP, a GGA functional, with spin. DFT starts from a learned potential's guess (PET-MAD or PET-OMat) where that lies near the starting structure, and from the starting structure too where the guess goes far. A few collinear magnetic orders are tried wherever a moment survives, and the relaxation keeps the starting symmetry unless such an order lowers it. All this is at 0 K, for perfectly ordered crystals, without zero-point energy, spin–orbit coupling, a Hubbard U or long-range dispersion forces."}, "structure": {"cell": {"a": 5.969, "b": 7.445, "c": 7.828}, "sites": [["Zn", "8c", 0.0409, 0.1167, 0.1333], ["As", "8c", 0.1331, 0.573, 0.8992]], "relaxed_in": "BLYP", "starting_structure": "a measured one from the Crystallography Open Database", "before_relaxation": {"space_group": "Pbca", "cell": {"a": 5.673, "b": 7.275, "c": 7.557}, "sites": [["Zn", "8c", 0.0414, 0.1202, 0.1355], ["As", "8c", 0.1382, 0.5727, 0.8992]]}}, "values": {"volume_Å3_per_atom": 21.74, "density_g_per_cm3": 5.36, "formation_energy_eV_per_atom": -0.128, "band_gap_eV": 0.16, "least_direct_gap_eV": 0.4, "magnetic_order": "none"}, "measured": ["Measured at 300 K: a = 5.673 Å, b = 7.275 Å and c = 7.557 Å (Fischer et al., Inorganic Chemistry, 2014; COD 4340532). The relaxed volume is 11.5% larger. In the measured cell, the relaxed fractional coordinates put every atom within 0.04 Å of its measured place."], "notes_on_the_results": {"notes": ["Relaxed ZnAs: space group Pbca, 16 atoms in the primitive cell, 21.74 Å³ per atom, 5.36 g/cm³", "Neighbours: Zn has 4 As at 2.55 to 2.83 Å and 1 Zn at 2.76 Å [ZnAs₄, with angles of 89 to 132°]. As has 1 As at 2.49 Å and 4 Zn at 2.55 to 2.83 Å.", "Formation energy: −0.128 eV per atom, from hcp Zn (space group P6_3/mmc) and grey As (space group R-3m).", "Magnetism: no moments survive from a start with parallel spins.", "Band gap (BLYP): 0.16 eV, indirect, from a point near k = (0.4, 0, 0) to a point near k = (0, 0, 0.36). The least direct gap is 0.40 eV, at a point near k = (0.44, 0, 0). Here k is in the reciprocal axes of the conventional cell."]}, "run_times": {"this_calculation": ["BLYP single point, 5 runs (16 atoms): from 6 s (48 k-points, light settings) to 13 s (120 k-points) on 4 vCPUs (AMD EPYC), summing to 50 s.", "BLYP relaxation (16 atoms, 72 k-points, 8 steps): 29 s on 4 vCPUs (AMD EPYC).", "BLYP single point with band energies (16 atoms, 72 k-points, bands at 92 k-points): 8 s on 16 vCPUs (AMD EPYC).", "BLYP single point with band energies, 3 runs (16 atoms, 72 k-points): from 10 s (bands at 14 k-points) to 14 s (bands at 36 k-points) on 4 vCPUs (AMD EPYC), summing to 37 s.", "Together these used 9.9 vCPU-minutes."]}}